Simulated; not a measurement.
{"formula": "TiRuPtCu", "space_group": "Pmmm", "property": "Mössbauer parameters", "of": {"nucleus": "99Ru"}, "method": {"name": "r²SCAN", "program": "dft", "known_error": "In our tests its isomer shifts missed 11 measured ones by 0.06 mm/s on average, of a range of 1.9."}, "notes": ["The parameters are for atoms at rest. Velocities are for the γ ray of 89.4 keV. The coupling is eQVzz, for the excited level's tabulated quadrupole moment Q of +231 mb (Stone, IAEA, INDC(NDS)-0833, 2021).", "The hyperfine field rests on the calculated magnetic order, leaves out its orbital and dipolar parts, which can be as large, and isn't given as a value. In our tests on two oxides, with parallel spins, it was 0.9 and 2.9 times the measured one.", "The isomer shift is against Ru metal, from the density at the nucleus by a straight line that is fitted to the measured shifts of 11 sites. Four of those are complex ions, which we calculated in salts of our own choice. We haven't compared this nucleus's calculated couplings with measured ones.", "Spin–orbit coupling is left out, which can move the gradients at and beside Pt. In our tests it moved some heavy elements' by next to nothing, and Bi's in Bi₂Se₃ by over half.", "The gradients are those of the magnetic state, whose order, uneven filling of the orbitals or slight distortion can give a site a gradient or an asymmetry that the structure's symmetry forbids.", "The remaining notes are on the crystal's structure and ground state.", "The magnetic orders were compared without spin–orbit coupling, which is strong on Ru, and can change which is lowest."], "caution": "The crystal's structure or ground state is in some doubt; see the notes after the results.", "structure": {"cell": {"a": 3.51, "b": 3.868, "c": 4.065}, "sites": [["Ti", "1a", 0, 0, 0], ["Ru", "1f", 0.5, 0.5, 0], ["Pt", "1d", 0.5, 0, 0.5], ["Cu", "1g", 0, 0.5, 0.5]], "relaxed_in": "r²SCAN", "starting_structure": "a calculated one from the Alexandria database"}, "values": {"sites": {"Ru": {"isomer_shift_mm_per_s": -0.22, "quadrupole_coupling_mm_per_s": -0.6, "Vzz_1e21_V_per_m2": -7.77, "asymmetry": 0.52, "Vzz_axis": "along c", "contact_hyperfine_field_T": null}}}, "ground_state": {"method": "r²SCAN", "program": "dft", "energy_above_hull_meV_per_atom": 94, "magnetic_order": "ferromagnetic"}, "notes_on_the_results": {"notes": ["At Ru the calculation gives a contact hyperfine field of −6.6 T, counted as positive along the crystal's net spin moment.", "By Löwdin's projections, Ru's d orbitals hold 7.51 electrons, and dxy + dx²−y² − (dxz + dyz)/2 − dz² is +0.01, with z along the axis of Vzz. These counts move charge from anions to cations, so they compare only between sites with like neighbours, and to about 0.03 electron. A positive imbalance makes Vzz more positive, but uneven p orbitals, which aren't counted, often outweigh it.", "The remaining notes are on the crystal's structure and ground state.", "DFT often gives a metal weak moments that the real one lacks, so this one's may not be real."]}, "run_times": {"this_property": ["r²SCAN single point with electric field gradients, 2 runs (4 atoms, spin-polarised): 50 s (7,140 k-points) and 3.4 min (18,354 k-points) on 16 vCPUs (Intel Xeon).", "r²SCAN single point (4 atoms, 3,744 k-points, spin-polarised): 33 s on 16 vCPUs (Intel Xeon).", "Together these used 77 vCPU-minutes."]}}